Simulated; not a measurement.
{"formula": "Cs3Zn2PaO6", "space_group": "P-3m1", "property": "Bader charges", "method": {"name": "r²SCAN, with Bader's analysis of the density", "program": "our DFT code", "known_error": "In our tests on over 100 crystals, our DFT code's and VASP's mean charges of an element differed by 0.01 e in the median, and by about 0.3 e at most, in perchlorates, where our DFT code's match a calculation with all the electrons."}, "notes": ["A Bader charge is not an oxidation state: in a salt it's usually smaller, and in an alloy it also counts how the atoms share the space.", "Our own script averages the atoms' charges, and gives any maximum of the density on a bond between two like atoms of a non-metal or metalloid to those atoms.", "The values leave out spin–orbit coupling.", "The remaining notes are on the crystal's structure and ground state.", "Few compounds of Pa have been made, so a missing competing phase is likelier than usual.", "Where empty 5f levels set the gap, that in r²SCAN can be far narrower than a hybrid functional's, and we haven't tested it against measurement."], "structure": {"cell": {"a": 6.248, "c": 7.68}, "sites": [["Cs", "1a", 0, 0, 0], ["Cs", "2d", "1/3", "2/3", 0.2514], ["Zn", "2d", "1/3", "2/3", 0.6777], ["Pa", "1b", 0, 0, 0.5], ["O", "6i", 0.161, 0.839, 0.6728]], "relaxed_in": "r²SCAN", "starting_structure": "a calculated one from the Alexandria database"}, "values": {"mean_charges_e": {"Cs": 0.83, "Zn": 1.18, "Pa": 2.95, "O": -1.3}, "mean_basin_volumes_Å3": {"Cs": 36.3, "Zn": 14.9, "Pa": 15.8, "O": 16.9}}, "ground_state": {"method": "r²SCAN", "program": "our DFT code", "energy_above_hull_meV_per_atom": 4, "magnetic_order": "none"}, "run_times": {"this_property": ["Our DFT code, r²SCAN single point with Bader charges (12 atoms, 144 k-points): 13 s on 4 vCPUs (Intel Xeon)."]}}